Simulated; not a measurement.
{"property": "core-level binding energies and their shifts (XPS)", "surface": "bare β-Si₃N₄(10-10)", "species": "AcOH (acetic acid), adsorbed whole. 1 of its O is bonded to 1 Si of the surface; 1 of its C is bonded to 1 Si of the surface. Within the slab 3 Si–N bonds opened and 1 Si–N and 1 N–N bonds formed.", "structure_from": "r²SCAN+rVV10 in our DFT code relaxed it, after a search with a learned potential. It's the lowest structure found in which the adsorbate stays whole, but the search also met a lower product of a reaction. In that functional it lies at -2.83 eV from the clean slab and the free adsorbate.", "slab": "The slab was cut from the bulk crystal, with six planes of Si. Its lowest layers are held at the bulk's places, and their cut bonds are capped with H. Its top was annealed with the learned potential PET-MAD-S 1.6, and r²SCAN+rVV10 then chose among several forms. Here its cell has 36 Si, 48 N, 16 H, 2 C and 2 O in all, on 1.32 nm², which makes 0.76 of the added species per nm². This is the cleaved face, on which half of the threefold Si atoms have sunk towards a fourth N. It has states in the gap.", "definition": "A binding energy is the energy that takes one electron out of that atom's core shell, with the other electrons relaxed and the nuclei held, as in the main line of an X-ray photoelectron spectrum (XPS). It counts from the clean face's vacuum level, with the substrate's own lines held where they are on the clean face, as spectra are aligned in practice. A measured spectrum counts from the sample's Fermi level, and so lies several eV lower, so it's the distances between the lines here, the substrate's included, that compare with one. A shift is this line less the other, so that a positive one is a higher binding energy. Its initial-state part is the change in the depth of the shell's Kohn–Sham level without a hole, and its final-state part is the rest, which is negative where the hole is better screened. Satellites, multiplets and vibrations are left out.", "method": "Plane-wave PAW DFT in VASP 6.6.1, in r²SCAN, HSE06 and PBEsol, all on that one structure, with a cutoff of 450 eV, real-space projectors, Gaussian smearing of 0.05 eV, the Γ point, and the Coulomb kernel cut off across the vacuum. The PAW files are Si_GW, N_GW, H, C and O. Each energy is the difference of two self-consistent total energies, with and without the hole (ΔSCF). The hole is spherical and has no spin, and the rest of the core is frozen. The runs have no spin. The electron leaves the slab. Our own classical correction turns the thin slab, with a hole in every cell, into a thick solid with one hole. It treats the hole as a charge in a layered dielectric (after Komsa and Pasquarello, Phys. Rev. Lett. 110, 095505, 2013), whose permittivity is the slab's own answer to a field in r²SCAN. With a hole the bands' fillings are held, with few or no empty bands, so VASP's warnings of too few bands and of their order are expected. The energy is minimised until a step gains under 3 meV, or for at most 16 steps (twice, if those still gain over 30), in PBEsol from the ground state's orbitals, and then in each other functional from the last one's. That aims at the state which grows out of the ground state, though where the hole pulls an empty level down, electrons can drift into it. Charges are Bader's, from critic2, and count the hole's own. They're only a rough guide to a shift, since a hole makes its atom's basin swell, and the border between two atoms of one element moves easily. So a species' gain of Bader electrons overstates what the hole draws from the slab, most of all where its atom is bonded to the surface. A bond here is a distance within about 0.4 Å of the sum of two covalent radii.", "scale": "The calculation gives only differences, so each functional is made to match one measured line of each element, which no shift depends on: O 1s at 539.9 eV in H2O gas (as given by Ozaki et al., 2016); C 1s at 290.84 eV in CH4 gas (as given by Wang and Chong, 2025); Si 2p3/2 at 107.1 eV in SiH4 gas (our estimate from the 107.3 eV that Ozaki et al., 2016 give for Si 2p, which we take for the doublet's centre); N 1s at 405.52 eV in NH3 gas (as given by Jana and Herbert, 2023).", "known_errors": "Our lab check was on OH, water and small molecules on oxides, half of them on TiO₂. r²SCAN missed 14 measured shifts between two lines of one element in one sample by 0.30 eV on average, or 11% of their mean size (HSE06 by 0.31 eV and PBEsol by 0.29 eV), and by 1.1 at most, and had the right sign in 14 of the 14 of 0.2 eV or more. It missed 4 distances between lines of unlike elements by 0.34 eV on average, or 0.16% (HSE06 by 0.26 eV and PBEsol by 0.53 eV), and by 0.5 at most. That met our own marks. It had no case like this one, with such a species on this sort of substrate, so these values' errors may be larger. On the molecules by which we chose the PAW files, r²SCAN's shifts differed on average from those of all-electron PySCF, whose whole core relaxes, by 0.03 eV for O (2%; 8 molecules; 0.05 eV in the final-state part alone), 0.05 eV for C (1%; 10 molecules; 0.03 eV in the final-state part alone), 0.18 eV for Si (7%; 6 molecules; 0.11 eV in the final-state part alone) and 0.04 eV for N (1%; 8 molecules; 0.02 eV in the final-state part alone). In tests on a few insulators and semiconductors, a line moved by 0.03 eV on average and 0.16 at most with the holes twice as far apart, at the same coverage (21 holes, in PBEsol); by 0.03 eV on average and 0.10 at most with a thicker slab (9 holes, in PBEsol); by 0.01 eV on average and 0.08 at most with a finer k-mesh (15 holes, in PBEsol); by 0.03 eV on average and 0.13 at most with a cutoff of 600 eV and exact projectors (9 holes, in r²SCAN). Between our thin slabs of one compound, the distance of the substrate's own lines from each other varies by up to about 0.4 eV (0.7 in SrTiO₃). No shift of a surface species from a free molecule was checked against measurements, and such a one also has the error of the face's vacuum level. The lines are for this coverage, and include the field of the species in the other cells. In three PBEsol tests outside metals, a quarter of the coverage moved a line by 0.14 to 0.37 eV, or 14 to 27% of the species' change to the vacuum level. A line also depends on its structure: bonds 0.02 Å shorter moved one molecule's Hf 4f by 0.22 eV.", "not_calculated": "The lines of 3 further sorts of atom in or beside the species.", "substrate": {"about": "Its own lines are of a hole on one atom near the clean slab's middle, which is only 2 Å under its outermost atoms, moved by their initial-state shifts to the mean of that element's atoms there.", "binding_energy_eV": {"Si 2p3/2": {"r²SCAN": 107.39, "HSE06": 107.44, "PBEsol": 107.27}, "N 1s": {"r²SCAN": 403.51, "HSE06": 403.59, "PBEsol": 403.66}}, "standard_deviation_of_those_atoms'_levels_in_r²SCAN_eV": {"Si": 0.34, "N": 0.62}, "electronic_permittivity_in_the_slab's_middle_in_r²SCAN": 4.0, "change_of_the_vacuum_level_from_the_clean_face's_in_r²SCAN_eV": 0.0}, "lines": [{"line": "O 1s", "atom": "O1", "which_is": "O in AcOH, bonded to C, and to Si of the surface", "atoms_like_it_with_itself": 1, "bond_lengths_ang": {"C": [1.5], "surface Si": [1.64]}, "height_over_the_clean_face's_outermost_heavy_atom_ang": 2.0, "binding_energy_eV": {"r²SCAN": 536.88, "HSE06": 536.9, "PBEsol": 537.01}, "shifts": [{"from": "free AcOH's O bonded to C", "eV": {"HSE06": -1.3, "PBEsol": -1.25}, "initial-state_part_in_r²SCAN_eV": 0.7, "final-state_part_in_r²SCAN_eV": -2.01}], "in_r²SCAN": {"bader_charge_without_and_with_the_hole_e": [-1.34, -0.78], "species'_gain_of_bader_electrons_with_the_hole": 0.26, "correction_for_the_hole's_images_already_included_eV": 2.22}}, {"line": "C 1s", "atom": "C2", "which_is": "C in AcOH, bonded to 2 O and C, and to Si of the surface", "atoms_like_it_with_itself": 1, "bond_lengths_ang": {"O": [1.4, 1.5], "C": [1.5], "surface Si": [1.94]}, "height_over_the_clean_face's_outermost_heavy_atom_ang": 2.2, "binding_energy_eV": {"r²SCAN": 292.49, "HSE06": 292.65, "PBEsol": 292.58}, "shifts": [{"from": "free AcOH's C bonded to 2 O and C", "eV": {"r²SCAN": -2.77, "HSE06": -2.82, "PBEsol": -2.59}, "initial-state_part_in_r²SCAN_eV": -0.44, "final-state_part_in_r²SCAN_eV": -2.33}], "in_r²SCAN": {"bader_charge_without_and_with_the_hole_e": [0.32, -0.34], "species'_gain_of_bader_electrons_with_the_hole": 0.29, "correction_for_the_hole's_images_already_included_eV": 2.27}}, {"line": "O 1s", "atom": "O3", "which_is": "O in AcOH, bonded to H and C", "atoms_like_it_with_itself": 1, "bond_lengths_ang": {"H": [0.97], "C": [1.4]}, "height_over_the_clean_face's_outermost_heavy_atom_ang": 2.9, "binding_energy_eV": {"r²SCAN": 538.06, "HSE06": 538.07, "PBEsol": 538.1}, "shifts": [{"from": "free AcOH's O bonded to H and C", "eV": {"r²SCAN": -2.07, "HSE06": -2.08, "PBEsol": -2.04}, "initial-state_part_in_r²SCAN_eV": -0.62, "final-state_part_in_r²SCAN_eV": -1.45}], "in_r²SCAN": {"bader_charge_without_and_with_the_hole_e": [-1.18, -0.7], "species'_gain_of_bader_electrons_with_the_hole": 0.2, "correction_for_the_hole's_images_already_included_eV": 2.35}}, {"line": "C 1s", "atom": "C4", "which_is": "C in AcOH, bonded to 3 H and C", "atoms_like_it_with_itself": 1, "bond_lengths_ang": {"H": [1.09, 1.09, 1.09], "C": [1.5]}, "height_over_the_clean_face's_outermost_heavy_atom_ang": 3.1, "binding_energy_eV": {"r²SCAN": 289.93, "HSE06": 289.95, "PBEsol": 289.95}, "shifts": [{"from": "free AcOH's C bonded to 3 H and C", "eV": {"r²SCAN": -1.65, "HSE06": -1.66, "PBEsol": -1.61}, "initial-state_part_in_r²SCAN_eV": -0.38, "final-state_part_in_r²SCAN_eV": -1.27}], "in_r²SCAN": {"bader_charge_without_and_with_the_hole_e": [0.07, -1.12], "species'_gain_of_bader_electrons_with_the_hole": 0.17, "correction_for_the_hole's_images_already_included_eV": 2.45}}, {"line": "Si 2p3/2", "atom": "Si5", "which_is": "surface Si bonded to 3 N, and to C of the species", "atoms_like_it_with_itself": 1, "bond_lengths_ang": {"N": [1.71, 1.73, 1.75], "species C": [1.94]}, "height_over_the_clean_face's_outermost_heavy_atom_ang": 0.4, "binding_energy_eV": {"r²SCAN": 107.03, "HSE06": 107.12, "PBEsol": 106.96}, "shifts": [{"from": "the substrate's own line", "eV": {"r²SCAN": -0.35, "HSE06": -0.31, "PBEsol": -0.31}, "initial-state_part_in_r²SCAN_eV": -0.39, "final-state_part_in_r²SCAN_eV": 0.04}], "in_r²SCAN": {"bader_charge_without_and_with_the_hole_e": [2.96, 2.56], "correction_for_the_hole's_images_already_included_eV": 2.06}}, {"line": "N 1s", "atom": "N6", "which_is": "surface N bonded to 3 Si", "atoms_like_it_with_itself": 1, "bond_lengths_ang": {"Si": [1.69, 1.7, 1.72]}, "height_over_the_clean_face's_outermost_heavy_atom_ang": -2.1, "binding_energy_eV": {"r²SCAN": 403.03, "HSE06": 403.09, "PBEsol": 403.17}, "shifts": [{"from": "the substrate's own line", "eV": {"r²SCAN": -0.48, "HSE06": -0.5, "PBEsol": -0.49}, "initial-state_part_in_r²SCAN_eV": -0.61, "final-state_part_in_r²SCAN_eV": 0.13}], "in_r²SCAN": {"bader_charge_without_and_with_the_hole_e": [-2.32, -1.73], "correction_for_the_hole's_images_already_included_eV": 1.84}}, {"line": "N 1s", "atom": "N7", "which_is": "surface N bonded to 3 Si", "atoms_like_it_with_itself": 2, "bond_lengths_ang": {"Si": [1.76, 1.76, 1.79]}, "height_over_the_clean_face's_outermost_heavy_atom_ang": -2.0, "binding_energy_eV": {"r²SCAN": 403.17, "HSE06": 403.25, "PBEsol": 403.32}, "shifts": [{"from": "the substrate's own line", "eV": {"r²SCAN": -0.34, "HSE06": -0.34, "PBEsol": -0.34}, "initial-state_part_in_r²SCAN_eV": -0.15, "final-state_part_in_r²SCAN_eV": -0.19}], "in_r²SCAN": {"bader_charge_without_and_with_the_hole_e": [-2.31, -1.74], "range_of_the_like_atoms'_initial-state_shifts_from_this_one_eV": [0.0, 0.12], "correction_for_the_hole's_images_already_included_eV": 1.85}}, {"line": "Si 2p3/2", "atom": "Si8", "which_is": "surface Si bonded to 3 N, and to O of the species", "atoms_like_it_with_itself": 1, "bond_lengths_ang": {"N": [1.71, 1.72, 1.79], "species O": [1.64]}, "height_over_the_clean_face's_outermost_heavy_atom_ang": 0.5, "binding_energy_eV": {"r²SCAN": 107.6, "HSE06": 107.66, "PBEsol": 107.47}, "shifts": [{"from": "the substrate's own line", "eV": {"r²SCAN": 0.21, "HSE06": 0.22, "PBEsol": 0.2}, "initial-state_part_in_r²SCAN_eV": -0.02, "final-state_part_in_r²SCAN_eV": 0.23}], "in_r²SCAN": {"bader_charge_without_and_with_the_hole_e": [3.1, 3.11], "correction_for_the_hole's_images_already_included_eV": 2.03}}, {"line": "N 1s", "atom": "N9", "which_is": "surface N bonded to 4 Si", "atoms_like_it_with_itself": 1, "bond_lengths_ang": {"Si": [1.85, 1.88, 1.9, 2.01]}, "height_over_the_clean_face's_outermost_heavy_atom_ang": -1.9, "binding_energy_eV": {"r²SCAN": 404.3, "HSE06": 404.43, "PBEsol": 404.39}, "shifts": [{"from": "the substrate's own line", "eV": {"r²SCAN": 0.79, "HSE06": 0.84, "PBEsol": 0.73}, "initial-state_part_in_r²SCAN_eV": 1.24, "final-state_part_in_r²SCAN_eV": -0.45}], "in_r²SCAN": {"bader_charge_without_and_with_the_hole_e": [-2.29, -1.75], "correction_for_the_hole's_images_already_included_eV": 1.86}}], "agreement_of_the_functionals": {"shifts_whose_sign_they_agree_on": 9, "shifts_whose_sign_they_disagree_on": 0, "their_mean_span": "0.07 eV, or 6% of the shifts' mean size"}, "clean_face's_top_atoms'_binding_energies_in_r²SCAN_eV": ["N bonded to 2 Si, 0.0 Å deep: 400.91", "Si bonded to 3 N, 0.1 Å deep: 108.28", "N bonded to 3 Si, 0.4 Å deep: 403.96", "Si bonded to 4 N, 0.7 Å deep: 106.92", "Si bonded to 4 N, 0.6 Å deep: 108.38", "N bonded to 4 Si, 1.9 Å deep: 404.13"], "structure": {"about": "In Å, with z along the outward normal. The atoms with lines are numbered, and the rest of the species and the slab's nearest atoms follow.", "cell_ang": [[11.558, 0.0, 0.0], [-1.572, 11.451, 0.0], [0.0, 0.0, 21.0]], "atoms": ["O1 0.00 0.00 0.00", "C2 -1.04 1.06 0.23", "O3 -0.44 2.11 0.93", "C4 -2.09 0.44 1.11", "Si5 -1.56 1.58 -1.56", "N6 1.97 1.28 -4.06", "N7 -2.34 5.11 -4.00", "Si8 0.50 -0.20 -1.55", "N9 -4.75 6.86 -3.90", "H -2.54 -0.42 0.62", "H -2.87 1.17 1.32", "H -1.64 0.13 2.05", "H 0.18 2.57 0.36", "Si 1.88 1.23 -5.75", "Si 3.11 0.55 -3.02", "N -2.67 0.49 -2.26", "N -0.42 -1.41 -2.32", "Si 1.01 2.34 -3.11", "N 0.04 1.34 -2.17", "N -2.14 3.18 -1.99", "Si -2.50 5.05 -5.75", "Si -3.22 6.24 -2.98", "Si -1.11 4.28 -3.00", "N 2.21 -0.54 -1.91", "Si -4.69 6.96 -5.75", "Si -5.55 8.30 -2.98", "Si -5.77 5.69 -2.61", "N -6.52 7.10 -2.05", "N -4.28 5.13 -2.05", "N 2.38 3.03 -2.14", "N 3.59 1.99 -2.10", "N 2.42 -0.35 -6.20", "N 0.23 1.56 -6.20", "N -1.95 3.47 -6.20", "N 2.92 2.43 -6.42", "N -4.14 5.38 -6.20", "N 4.09 -0.58 -3.97"]}, "run_times": ["the ground state of a slab in VASP, in PBEsol and then r²SCAN and then HSE06, with its answer to a field (104 atoms): 800 s on 16 vCPUs (AMD EPYC).", "a core hole of a slab in VASP, in PBEsol and then r²SCAN and then HSE06, 9 runs (104 atoms): 336 to 505 s each on 16 vCPUs (AMD EPYC, Intel Xeon)."]}